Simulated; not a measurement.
{"formula": "Ca2SbSe", "space_group": "C2/m", "property": "Bader charges", "method": {"name": "r²SCAN+rVV10, with Bader's analysis of the density", "program": "our DFT code", "known_error": "In our tests on over 100 crystals, our DFT code's and VASP's mean charges of an element differed by 0.01 e in the median, and by about 0.3 e at most, in perchlorates, where our DFT code's match a calculation with all the electrons."}, "notes": ["A Bader charge is not an oxidation state: in a salt it's usually smaller, and in an alloy it also counts how the atoms share the space.", "Our own script averages the atoms' charges, and gives any maximum of the density on a bond between two like atoms of a non-metal or metalloid to those atoms.", "Electrons between the atoms, as in an electride, count as an atom's unless the density has a maximum there.", "The values leave out spin–orbit coupling."], "values": {"mean_charges_e": {"Ca": 1.45, "Sb": -1.38, "Se": -1.51}, "mean_basin_volumes_Å3": {"Ca": 14.4, "Sb": 47.2, "Se": 37.8}}, "structure": {"cell": {"a": 6.948, "b": 4.24, "c": 8.122, "beta": 108.05}, "sites": [["Ca", "4i", 0.2431, 0, 0.7222], ["Sb", "2a", 0, 0, 0], ["Se", "2d", 0, 0.5, 0.5]], "relaxed_in": "r²SCAN+rVV10", "starting_structure": "a calculated one from the Alexandria database"}, "ground_state": {"method": "r²SCAN+rVV10", "program": "our DFT code", "energy_above_hull_meV_per_atom": 109, "magnetic_order": "none"}, "run_times": {"this_property": ["Our DFT code, r²SCAN+rVV10 single point with Bader charges (4 atoms, 1,792 k-points): 13 s on 16 vCPUs (AMD EPYC)."]}}